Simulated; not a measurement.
{"formula": "Hg3S2Cl2", "space_group": "I2_13", "property": "phonon spectrum", "method": {"name": "harmonic phonons by finite displacements in r²SCAN+rVV10", "program": "The DFT code for the forces and phonopy 4.13 for the interpolation, with our own scripts for the force constants and sums", "known_error": "In our tests of r²SCAN on insulators without moments, the highest optical frequency at Γ, without any longitudinal shift, was typically 1.3% from the measured one (91 crystals) and the entropy at 298 K 1.2% (62), with nine in ten within about 6 and 4%, but one soft polar mode was 30% too low."}, "notes": ["The force constants are from frozen waves at 3 distinct wavevectors, on a superlattice that is at least 15 Å across.", "The LO–TO splitting is from Born charges and ε∞ found by perturbation theory with r²SCAN.", "The optical frequencies at Γ are without the shift of the longitudinal modes.", "The sums over the modes are given whether or not the crystal survives to each temperature, and leave out anharmonicity and thermal expansion.", "An instability between the calculated wavevectors could be missed, as could a weak one to a uniform strain.", "The Debye temperature is that of a Debye spectrum with the same mean frequency, and can lie far from the usual one, which rests on the sound waves.", "Wavevectors q are in the reciprocal axes of the conventional cell.", "The values leave out spin–orbit coupling.", "The remaining notes are on the crystal's structure and ground state.", "The gap in r²SCAN+rVV10 is typically 20 to 30% too narrow, by our tests."], "caution": "Some of these results are doubtful; see the notes after them.", "values": {"has_imaginary_modes": false, "highest_frequency_cm-1": 321, "optical_frequencies_at_gamma_cm-1": [29, 29, 29, 43, 43, 43, 44, 44, 56, 69, 69, 69, 83, 83, 83, 89, 98, 98, 98, 116, 116, 122, 122, 122, 140, 140, 140, 281, 281, 281, 281, 281, 283, 304, 304, 304, 312, 312, 312], "highest_longitudinal_frequency_at_gamma_cm-1": 321, "frequencies_at_zone_boundary_cm-1": {"N": [13, 22, 27, 29, 35, 38, 40, 42, 48, 50, 53, 55, 64, 67, 72, 76, 81, 86, 96, 97, 99, 104, 122, 127, 132, 138, 140, 142, 155, 164, 274, 276, 278, 279, 283, 284, 306, 308, 309, 312, 313, 316], "H": [28, 28, 35, 35, 35, 43, 44, 44, 44, 60, 60, 60, 61, 61, 75, 76, 76, 76, 97, 104, 104, 104, 140, 140, 140, 143, 143, 167, 167, 167, 272, 272, 272, 287, 287, 287, 305, 308, 308, 309, 309, 309]}, "dispersion_cm-1": {"(ζ, 0, 0)": {"ζ = 0": [0, 0, 0, 29, 29, 30, 43, 43, 43, 44, 44, 56, 69, 69, 73, 83, 83, 84, 89, 98, 98, 101, 116, 116, 122, 122, 133, 140, 140, 173, 281, 281, 281, 281, 282, 283, 304, 304, 305, 312, 312, 321], "ζ = 1/2*": [20, 22, 30, 30, 34, 35, 40, 45, 46, 48, 49, 58, 65, 67, 72, 78, 82, 84, 95, 97, 101, 102, 126, 131, 136, 137, 141, 144, 147, 169, 274, 275, 277, 283, 284, 286, 304, 307, 309, 309, 312, 316], "ζ = 1": [28, 28, 35, 35, 35, 43, 44, 44, 44, 60, 60, 60, 61, 61, 75, 76, 76, 76, 97, 104, 104, 104, 140, 140, 140, 143, 143, 167, 167, 167, 272, 272, 272, 287, 287, 287, 305, 308, 308, 309, 309, 309]}, "(ζ, ζ, 0)": {"ζ = 0": [0, 0, 0, 29, 29, 30, 43, 43, 43, 44, 44, 56, 69, 69, 73, 83, 83, 84, 89, 98, 98, 101, 116, 116, 122, 122, 133, 140, 140, 173, 281, 281, 281, 281, 282, 283, 304, 304, 305, 312, 312, 321], "ζ = 1/4*": [3, 15, 29, 29, 30, 33, 40, 41, 45, 46, 49, 56, 67, 68, 74, 79, 83, 87, 92, 96, 99, 102, 119, 122, 127, 134, 136, 139, 144, 170, 276, 278, 279, 281, 283, 283, 304, 307, 309, 311, 313, 319], "ζ = 1/2": [13, 22, 27, 29, 35, 38, 40, 42, 48, 50, 53, 55, 64, 67, 72, 76, 81, 86, 96, 97, 99, 104, 122, 127, 132, 138, 140, 142, 155, 164, 274, 276, 278, 279, 283, 284, 306, 308, 309, 312, 313, 316]}, "(ζ, ζ, ζ)": {"ζ = 0": [0, 0, 0, 29, 29, 30, 43, 43, 43, 44, 44, 56, 69, 69, 73, 83, 83, 84, 89, 98, 98, 101, 116, 116, 122, 122, 133, 140, 140, 173, 281, 281, 281, 281, 282, 283, 304, 304, 305, 312, 312, 321], "ζ = 1/2*": [23, 23, 28, 28, 35, 35, 42, 42, 51, 51, 54, 54, 61, 61, 77, 77, 82, 82, 98, 98, 100, 100, 125, 125, 136, 136, 144, 144, 151, 151, 277, 277, 278, 278, 280, 280, 310, 310, 312, 312, 314, 314], "ζ = 1": [28, 28, 35, 35, 35, 43, 44, 44, 44, 60, 60, 60, 61, 61, 75, 76, 76, 76, 97, 104, 104, 104, 140, 140, 140, 143, 143, 167, 167, 167, 272, 272, 272, 287, 287, 287, 305, 308, 308, 309, 309, 309]}}, "density_of_states": {"bin_width_cm-1": 20, "percent_of_modes": [2, 13, 13, 10, 11, 4, 11, 6, 2, 0, 0, 0, 0, 7, 7, 14, 0]}, "mean_frequency_cm-1": 142, "mean_frequency_by_element_cm-1": {"Hg": 69, "S": 266, "Cl": 126}, "debye_temperature_of_the_mean_frequency_K": 272, "widest_gap_cm-1": 98, "branch_groups": [{"branches": 22, "range_cm-1": [0, 105], "kinetic_energy_percent": {"Hg": 75, "Cl": 19}}, {"branches": 8, "range_cm-1": [116, 173], "kinetic_energy_percent": {"Cl": 94}}, {"branches": 6, "range_cm-1": [271, 287], "kinetic_energy_percent": {"S": 96}}, {"branches": 6, "range_cm-1": [304, 321], "kinetic_energy_percent": {"S": 81, "Hg": 19}}], "zero_point_energy_meV_per_atom": 26.4, "vibrational_free_energy_meV_per_atom": {"50 K": 24, "100 K": 16, "200 K": -12, "298 K": -51, "600 K": -216, "1000 K": -492}, "vibrational_entropy_J_per_K_mol_atoms": {"50 K": 9.9, "100 K": 20.0, "200 K": 33.9, "298 K": 43.1, "600 K": 60.0, "1000 K": 72.6}, "isochoric_heat_capacity_J_per_K_mol_atoms": {"50 K": 11.7, "100 K": 17.5, "200 K": 22.2, "298 K": 23.6, "600 K": 24.6, "1000 K": 24.8}, "isochoric_specific_heat_at_298_K_J_per_g_K": 0.224, "mean_on_site_force_constant_N_per_m": {"Hg": 110, "S": 145, "Cl": 36}, "rms_displacement_along_one_axis_at_298_K_Å": null, "rms_displacement_along_one_axis_at_0_K_Å": null}, "structure": {"cell": {"a": 8.941}, "sites": [["Hg", "12b", 0.3032, 0, 0.25], ["S", "8a", 0.2681, 0.2681, 0.2681], ["Cl", "8a", 0.0131, 0.0131, 0.0131]], "relaxed_in": "r²SCAN+rVV10", "starting_structure": "a measured one from the Crystallography Open Database"}, "ground_state": {"method": "r²SCAN+rVV10", "program": "dft", "energy_above_hull_meV_per_atom": 0, "magnetic_order": "none"}, "notes_on_the_results": {"notes": ["No mode is imaginary at the wavevectors that were calculated. Between them the interpolation dips to 3i cm⁻¹ in a few modes, which is probably its own error. Calculated directly at q = (1/6, 1/6, 0), where it gave 3i, the lowest mode is 4 cm⁻¹.", "The zone's boundary is listed only where a wave doubles the cell. The softest mode there has 83% of its kinetic energy on Hg, and moves the atoms mostly across the wavevector.", "The displacements are unsettled and may be far off, and the sums at 50 to 200 K are less sure than the rest, since they rest on the longest waves, which the interpolation makes too soft.", "The dispersion's lines are in the reciprocal axes of the conventional cell, and run from Γ up to the wave that doubles the primitive cell. A point with * is interpolated, which is least sure for the lowest branches, and can make a real mode imaginary. At ζ = 0 the longitudinal modes have their shift for that direction. Here the interpolation may well make the lowest modes too soft.", "The remaining notes are on the crystal's structure and ground state.", "Only estimates put some other structures of this formula higher, so one may still be lower. They rest on stored DFT results in the DFT code's r²SCAN, shifted by a fit to the scale of the DFT code's r²SCAN+rVV10. Only the shift depends on structures that a learned potential relaxed."]}, "run_times": {"this_property": ["r²SCAN+rVV10 single point (14 atoms, 4×4×4 k-mesh): 17 s on 4 vCPUs (AMD EPYC).", "r²SCAN+rVV10 single point, 55 runs: from 11 s (14 atoms, 4×4×4 k-mesh) to 3.4 min (84 atoms, 16 k-points) on 16 vCPUs (AMD EPYC), summing to 63 min.", "r²SCAN DFPT permittivity and Born charges with their ground state (14 atoms, 4×4×4 k-mesh, further k-points of its own for the field's response): 19 s on 16 vCPUs (AMD EPYC).", "phonopy, phonon spectrum and thermal properties from given force constants (14 atoms): 3 s on 4 vCPUs (AMD EPYC).", "phonopy, phonon density of states from given force constants (14 atoms): 2 s on 4 vCPUs (AMD EPYC).", "phonopy, phonon dispersion from given force constants (14 atoms): 2 s on 4 vCPUs (AMD EPYC).", "Together these used 17 vCPU-hours."]}}